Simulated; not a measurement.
{"formula": "Ba2Ir3PdSb4", "space_group": "P-4m2", "property": "plasma frequency and Fermi velocity", "method": {"name": "r²SCAN", "program": "The DFT code and BoltzTraP2 26.3.1", "known_error": "In our tests on 28 metals, its plasma frequencies missed the measured ones by 13% in the median and were mostly too high, most of all in the magnets Fe and FeSn, at 1.7 and 2.6 times the measured."}, "notes": ["BoltzTraP2 interpolated the bands from 594 irreducible k-points. The sums over the Fermi surface are at 300 K, without spin–orbit coupling. The plasma frequency is Drude's, unscreened. All electrons are taken to have one mean free path λ, which isn't calculated. Correlations that make electrons heavier are left out."], "values": {"plasma_frequency_eV": 3.63, "rms_fermi_velocity_1e5_m_per_s": 4.51, "resistivity_times_mean_free_path_1e-16_ohm_m2": 18.2, "lowest_plasma_frequency_eV": 2.42, "highest_plasma_frequency_eV": 4.1, "resistivity_times_mean_free_path_along_best_axis_1e-16_ohm_m2": 13.7, "resistivity_times_mean_free_path_along_worst_axis_1e-16_ohm_m2": 52.5}, "structure": {"cell": {"a": 4.738, "c": 10.439}, "sites": [["Ba", "2g", 0, 0.5, 0.2494], ["Ir", "1a", 0, 0, 0], ["Ir", "2g", 0, 0.5, 0.6174], ["Pd", "1b", 0.5, 0.5, 0], ["Sb", "1c", 0.5, 0.5, 0.5], ["Sb", "1d", 0, 0, 0.5], ["Sb", "2g", 0, 0.5, 0.8734]], "relaxed_in": "r²SCAN", "starting_structure": "a calculated one from the Alexandria database"}, "ground_state": {"method": "r²SCAN", "program": "dft", "energy_above_hull_meV_per_atom": 27, "magnetic_order": "none"}, "notes_on_the_results": {"notes": ["The plasma frequency is 4.10 eV in the ab plane and 2.42 along c, with a root mean square of 3.63. On their own k-mesh, these sums have 0.58 states per eV and atom at the Fermi level.", "The resistivity times λ is 13.7 × 10⁻¹⁶ Ω m² in the ab plane and 52.5 along c, with a harmonic mean of 18.2."]}, "run_times": {"this_property": ["r²SCAN single point with band energies (10 atoms, 196 k-points, bands at 40 k-points): 26 s on 4 vCPUs (AMD EPYC).", "r²SCAN single point with band energies, 6 runs (10 atoms, 196 k-points): from 14 s (bands at 105 k-points) to 43 s (bands at 320 k-points) on 16 vCPUs, summing to 3.2 min.", "BoltzTraP2, band interpolation and Boltzmann transport, 4 runs (10 atoms, 7 bands): from 4 s (40 irreducible k-points) to 6 s (594 irreducible k-points) on 4 vCPUs (AMD EPYC), summing to 19 s.", "Together these used 55 vCPU-minutes."]}}